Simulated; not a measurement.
{"formula": "Ba3ZnW2O9", "space_group": "C2", "property": "relaxed structure and formation energy", "method": {"name": "r²SCAN+U (U = 3 eV on W)", "program": "dft", "known_error": "On oxides and halides with a U in our tests, it missed measured formation enthalpies by 0.03 eV per atom and volumes by 1% on average. Its competing phases and elements may have used any of our builds. Put on one zero, their energies agreed within 0.13 meV per atom in nine of ten, but about one magnetic run in fifty ended in another state."}, "notes": ["A learned potential took the relaxation's first steps, and DFT finished it. No distortion of lower symmetry was looked for, except any that an order of spins or orbitals brings, so the crystal may be unstable against one.", "The values with spin–orbit coupling rest on a further run, with no atom moved and the spins started along c. All the others leave it out.", "The hull is built from a list of measured and predicted phases of these elements, in the same method. Most of those were relaxed by a learned potential and then loosely by DFT, which in a few left the potential's cell as it was.", "The energies of the metals with a U, and of O₂, F₂ and Cl₂, each have a shift that is fitted to measured formation enthalpies.", "A label such as Ba1 counts that element's sites, in the structure's order.", "The formation energy is relative to bcc Ba, hcp Zn, W's fitted energy and O₂'s fitted energy.", "Our list of phases has no other structure of this formula, so none was compared.", "Its gap is called direct or indirect in the zone of the magnetic cell, which is twice as large as the crystal's primitive cell and folds its bands.", "The formation energy isn't corrected for spin–orbit coupling.", "The gap in r²SCAN+U may be too narrow, but a U on Mo or W can also open a gap in a crystal that is really a metal.", "The magnetic orders were compared without spin–orbit coupling, which is strong on W, and can change which is lowest.", "r²SCAN+U can choose the wrong magnetic order, or give one to a crystal that really has none.", "A U can give moments to a compound with one d electron that really has none, as it does the metal SrVO₃, and VO₂, whose ions really pair.", "With a U, an order of the d orbitals can distort a crystal far more than it really does."], "caution": "Some of these results are doubtful; see the notes after them.", "values": {"formation_energy_eV_per_atom": -2.648, "energy_above_hull_meV_per_atom": 46, "band_gap_eV": 0.98, "gap_is_direct": false, "least_direct_gap_eV": 0.99, "density_g_per_cm3": 8.07, "volume_Å3_per_atom": 13.57, "magnetic_order": "antiferromagnetic", "kind_of_order_is_decided_in_this_method": true, "net_moment_μB_per_formula_unit": 0.0, "band_gap_with_spin_orbit_eV": 0.94, "dimensions_of_bonding": 3, "is_polar": true, "nearest_neighbours_Å": {"W–O": 1.88, "Zn–O": 2.07, "Ba–O": 2.84}, "neighbours": {"Ba1 and Ba2": "12 O at 2.84 to 3.02 Å [BaO₁₂ cuboctahedron]", "Zn": "6 O (2 at 2.07, 2 at 2.14 and 2 at 2.19 Å) [ZnO₆ octahedron]", "W": "6 O at 1.88 to 2.14 Å [WO₆ octahedron, uneven bonds, angles 87 to 93°]", "O1 and O5": "2 W at 1.97 to 2.14 Å (175 to 180° apart) and 4 Ba at 2.85 to 3.02 Å", "O2, O3 and O4": "1 W at 1.88 to 1.97 Å, 1 Zn at 2.07 to 2.19 Å (W–O–Zn 177°) and 4 Ba at 2.84 to 2.91 Å"}, "shortest_distances_of_other_pairs_Å": {"Ba–W": 3.45, "Ba–Zn": 3.47, "Ba–Ba": 3.99}, "lowest_mixture_of_other_formulas": [{"formula": "Ba2ZnWO6", "space_group": "Fm-3m", "share_of_atoms": 0.667, "formation_energy_eV_per_atom": -2.698, "structure_is_from": "the Materials Project"}, {"formula": "Ba3W2O9", "space_group": "R-3c", "share_of_atoms": 0.311, "formation_energy_eV_per_atom": -2.877, "structure_is_from": "the Materials Project"}, {"formula": "W", "share_of_atoms": 0.022}], "energy_above_that_mixture_meV_per_atom": 46}, "structure": {"cell": {"a": 10.057, "b": 5.728, "c": 7.068, "beta": 90.81}, "sites": [["Ba", "2a", 0, 0, 0], ["Ba", "4c", 0.1667, 0.5058, 0.3411], ["Zn", "2b", 0, 0.9978, 0.5], ["W", "4c", 0.166, 0.5041, 0.8288], ["O", "2a", 0, 0.503, 0], ["O", "4c", 0.0869, 0.7494, 0.676], ["O", "4c", 0.0879, 0.2665, 0.6823], ["O", "4c", 0.1724, 0.0101, 0.3259], ["O", "4c", 0.2471, 0.7336, 0.0018]], "relaxed_in": "r²SCAN+U (U = 3 eV on W)", "before_relaxation": {"source": "a calculated one from the Alexandria database", "space_group": "P-3m1", "cell": {"a": 5.895, "c": 7.098}, "sites": [["Ba", "1a", 0, 0, 0], ["Ba", "2d", "1/3", "2/3", 0.3402], ["Zn", "1b", 0, 0, 0.5], ["W", "2d", "1/3", "2/3", 0.8282], ["O", "3e", 0.5, 0, 0], ["O", "6i", 0.1711, 0.8289, 0.6796]]}}, "notes_on_the_results": {"notes": ["The crystal's relaxation began in space group P-3m1 with 15 atoms in the primitive cell, and didn't keep that symmetry.", "Through its 12 O, Ba1 shares faces with 6 Ba, 2 Zn and 6 W, and corners with 12 Ba. Through its 12 O, Ba2 shares faces with 6 Ba, 3 Zn and 5 W, and corners with 12 Ba. Through its 6 O, Zn shares faces with 8 Ba, and corners with 6 W. Through its 6 O, W shares faces with 8 Ba, and corners with 3 Zn and 3 W (W–O–W 175 to 180°).", "The lowest calculated mixture of competing phases rests on the fitted energy of W, with which that metal's compounds are usually off by 0.1 eV for each of its atoms, and seldom by over 0.3. Alloys and other metal-rich compounds of W are left out in r²SCAN+U, and one of them might lower the mixture.", "Occupations of the d shells' natural orbitals, out of 1 for each spin, with U = 3 eV on W: W, majority 0.95, 0.38, 0.35, 0.34, 0.32 and minority 0.36, 0.34, 0.30, 0.28, 0.24.", "The electrons with a U may settle in several states, and this is the lowest that a search found in this cell. The orbitals with a U have less symmetry than the starting structure, and the atoms were free to follow."]}, "run_times": {"relaxation_and_ground_state": ["The learned potential PET-MAD, first guess at the structure, which DFT may not use (15 atoms): 16 s on 4 vCPUs (Intel Xeon).", "r²SCAN+U single point, 10 runs: from 19 s to 42 s (both of those: 15 atoms, 4×4×4 k-mesh, spin-polarised) on 4 vCPUs (AMD EPYC), summing to 4.7 min.", "r²SCAN+U single point, 12 runs (spin-polarised): from 14 s (15 atoms, 100 k-points, light settings) to 49 s (30 atoms, 72 k-points, light settings) on 16 vCPUs, summing to 4.8 min.", "r²SCAN+U search for the lowest filling of the orbitals, 3 runs (spin-polarised, light settings): from 34 s (30 atoms, 8 k-points) to 6.2 min (15 atoms, 18 k-points) on 4 vCPUs (AMD EPYC), summing to 9.9 min.", "r²SCAN+U relaxation, 5 runs (spin-polarised): from 32 s (15 atoms, 240 k-points, 2 steps) to 96 s (30 atoms, 120 k-points, 7 steps) on 16 vCPUs (AMD EPYC), summing to 4.3 min.", "r²SCAN+U single point with band energies, 4 runs (30 atoms, spin-polarised): from 22 s (36 k-points, bands at 13 k-points) to 96 s (120 k-points, bands at 117 k-points) on 16 vCPUs, summing to 3.7 min.", "r²SCAN+U+SOC single point with band energies (30 atoms, 36 k-points, bands at 13 k-points): 56 s on 16 vCPUs (AMD EPYC).", "Together these used 4.7 vCPU-hours."]}}